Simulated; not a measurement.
{"formula": "AlN", "space_group": "P6_3mc", "property": "an insulator's gap by self-consistent GW, with excitons in the screening", "method": {"name": "QSGW with the vertex, starting from the crystal as relaxed in r²SCAN", "program": "VASP 6.6.1; our DFT code", "as_run": ["QSGW with the vertex, by VASP on top of our DFT code's G₀W₀, on the structure that r²SCAN relaxed in our DFT code, without spin–orbit coupling or phonons. Starting from HSE06, the levels and orbitals are iterated in both G and the screening, first plainly and then with the attraction between electrons and holes in the screening."], "by_quantity": ["band gap, least direct gap: QSGW with the vertex"], "in_general": "Quasiparticle self-consistent GW, with a vertex that adds the attraction between electrons and holes to its screening, and so removes most of plain QSGW's excess. A like method missed measured gaps by 0.3 eV on average over 101 crystals (Großmann and colleagues, 2025). Spin–orbit coupling and phonons, which both narrow gaps, are left out. Our DFT code calculates the first step and VASP the further cycles. Our own scripts extrapolate the first step in plane waves and k-points, add the cycles' change, corrected for their coarse mesh, and interpolate onto denser bands.", "caveats": ["The vertex's step is from 48 k-points, with 8 filled bands and 26 empty ones. The numerical error is about ±0.19 eV, its largest part from the vertex's bands and cycles."]}, "notes": ["QSGW with the vertex, by VASP on top of our DFT code's G₀W₀, on the structure that r²SCAN relaxed in our DFT code, without spin–orbit coupling or phonons. Starting from HSE06, the levels and orbitals are iterated in both G and the screening, first plainly and then with the attraction between electrons and holes in the screening.", "The attraction between electrons and holes makes the electrons screen more strongly, and that is what narrows the gap."], "structure": {"cell": {"a": 3.107, "c": 4.978}, "sites": [["Al", "2b", "1/3", "2/3", 0], ["N", "2b", "1/3", "2/3", 0.3816]], "relaxed_in": "r²SCAN", "starting_structure": "a measured one from the Crystallography Open Database"}, "values": {"band_gap_by_QSGW_with_the_vertex_in_eV": 6.58, "least_direct_gap_by_QSGW_with_the_vertex_in_eV": 6.58}, "notes_on_the_results": {"notes": ["Band gap by QSGW with the vertex: 6.58 eV, direct, at Γ.", "Between the two edge states HSE06 gives a gap of 5.60 eV, one step of GW from it gives 6.65, QSGW gives 7.22 and QSGW with the vertex gives 6.58."], "on_the_method": {"uncertainty_of_the_calculation": {"band gap": "0.19 eV"}}}, "run_times": {"this_calculation": ["Our DFT code, G₀W₀@HSE06 quasiparticle energies with their ground state, 2 runs (4 atoms, 102 bands, 100 eV screening cutoff): 53 s (144 k-points) and 96 s (75 k-points) on 4 vCPUs (Intel Xeon).", "Our DFT code, G₀W₀@r²SCAN quasiparticle energies with their ground state, 4 runs (4 atoms, 18 k-points): from 6 s (102 bands, 100 eV screening cutoff) to 26 min (1,405 bands, 600 eV screening cutoff) on 4 vCPUs (Intel Xeon), summing to 38 min.", "Our DFT code, r²SCAN single point with band energies, 2 runs (4 atoms, 320 k-points): 2 s (bands at 5 k-points) and 3 s (bands at 26 k-points) on 4 vCPUs (Intel Xeon)."]}}